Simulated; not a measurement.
{"reaction": "HfCpCl3 → HfCpCl2 + Cl", "what": "Loss of Cl from trichloro(cyclopentadienyl)hafnium as a radical, in the gas", "ligands": {"Cp": "cyclopentadienyl"}, "about": "Each species is calculated as one uncharged molecule in vacuum, in its lowest form found, whatever its form in a real solid, liquid or vapour. Molecules are chosen to fill series, and some have never been made.", "series": ["Loss of Cl from MCpCl3 as a radical, in the gas", "Loss of X from HfCpX3 as a radical, in the gas", "Loss of Cl from HfCl3Z as a radical, in the gas", "Loss of Cl from HfClₙCp₄₋ₙ as a radical, in the gas"], "method": {"program": "The DFT code, in Gaussian basis sets, with all electrons and scalar relativity (X2C).", "structures": "Shapes, conformers and spins were searched with the learned potential OrbMol-v2. The lowest few of each spin were then relaxed in PBE0-D3(BJ), which also gave the harmonic vibrations. That used x2c-TZVPPall on C and H, and the energies' basis on other atoms.", "energies": "Single points on those structures, each with a search for lower electronic states, in x2c-TZVPPall (quadruple zeta from K on) with added diffuse functions, and with no counterpoise correction. Open shells are unrestricted, and so is a singlet where that lowers it. Each species has the spin that is lowest in ωB97M-V, which is the main method. ωB97M(2) is a double hybrid. Its second-order term can fail badly for a partly filled d shell, above all in the first row.", "CCSD(T)": "On restricted Hartree–Fock orbitals, in x2c-TZVPPall, plus MP2's change on going to x2c-QZVPPall with added diffuse functions. Hf to Hg instead have cc-pwCVTZ-PP and cc-pwCVQZ-PP, with core potentials. The valence is correlated, with any shells just under it, and the rest is frozen. It isn't extrapolated to a complete basis.", "thermal_terms": "An ideal gas at 1 bar, of rigid rotors with PBE0-D3(BJ)'s unscaled harmonic vibrations. The entropy of modes under about 100 cm⁻¹ is damped by Grimme's formula. Only one conformer counts, so entropies and free energies of floppy molecules are rough. All the methods share these terms, and the spin–orbit shift.", "charges_and_bond_orders": "Intrinsic charges and spin populations come from the DFT code's own form of intrinsic atomic orbitals, and bond orders are Wiberg–Mayer indices in similar orbitals.", "spin_orbit_coupling": "Its shift is that of self-consistent two-component PBE0, in a triple-zeta basis with spin–orbit core potentials on heavy atoms. A light degenerate radical has its first-order lowering instead, and a free F, Cl or Br atom has its hydride's shift plus that lowering (an atom's from the DFT code's built-in PBE atom)."}, "check_against_measurements": "This reaction counts as unchecked, as the check had too few cases like it. On 30 measured transition metals' bond enthalpies (nearly all to F, Cl or methyl, and none of them to Zr or Hf), ωB97M-V is off by a mean of 18 kJ/mol (4.8%), and passes the marks that were set beforehand.", "check_of_the_search": "Of 139 random reactions that were searched again, with 2.5 times the effort and other random starts, 0 of 263 species and 2 of 32 saddles came out over 4 kJ/mol lower. The largest fall in a barrier was 41 kJ/mol (13%). The reaction enthalpies moved by a mean of 0.1 kJ/mol (0.04%). That leaves out 1 whose repeat hadn't ended.", "products_less_reactants": {"enthalpy_at_298_K_kJ_per_mol": {"ωB97M-V": 489.5, "PBE0-D3(BJ)": 483.6, "r²SCAN-D4": 487.5, "ωB97M(2)": 489.0, "CCSD(T)": 485.9}, "agreement": "The 5 values agree on its sign. They span 6 kJ/mol, or 1% of ωB97M-V's.", "its_parts_kJ_per_mol": {"ωB97M-V electronic energy": 496.8, "spin–orbit shift": -4.1, "PBE0-D3(BJ) zero-point energy": -5.3, "heating to 298 K": 2.1}, "PBE0-D3(BJ)_entropy_at_298_K_J_per_mol_K": 135, "ωB97M-V_Gibbs_energy_at_1_bar_kJ_per_mol": {"298 K": 449, "500 K": 422, "700 K": 396}, "D3(BJ)_dispersion's_part_of_PBE0's_value_kJ_per_mol": 11.1}, "the_broken_bond_in_PBE0-D3(BJ)": {"ligand": "Cl", "distances_Å": {"Hf–Cl": 2.337}, "bond_order": 1.01, "relaxed_force_constant_N_per_m": 229, "ligand's_intrinsic_charge_e": -0.34, "ligand's_Bader_charge_e": -0.64, "electronic_energy_to_part_the_unrelaxed_fragments_kJ_per_mol": 526, "their_relaxation_afterwards_kJ_per_mol": {"the rest": -35, "the ligand": 0}}, "ceilings_on_the_rate": {"method": "A rough ceiling, as no path was searched: the equilibrium constant, times the rate at which the two products would rejoin if every collision of hard spheres 5 Å across did so, and at most kT/h. A barrier to rejoining, a change of spin or the need to line up makes the real rate lower, perhaps by powers of ten. It's the forward rate alone, in the high-pressure limit, so a small molecule at a reactor's pressure can be far slower, and a surface far faster. The rates aren't checked against measurements, and an error of 10 kJ/mol changes one 8-fold at 300 °C. The methods share their entropies, whose error can be tenfold too, and isn't in the spread.", "200 °C": {"log10_of_the_rate_per_s": {"ωB97M-V": -37.2, "PBE0-D3(BJ)": -36.5, "r²SCAN-D4": -37.0, "ωB97M(2)": -37.1, "CCSD(T)": -36.8}, "spread_across_methods_in_powers_of_ten": 0.6, "in_ωB97M-V": {"set_by": "the products' parting", "ΔH_kJ_per_mol": 490, "log10_of_the_prefactor_of_exp(−ΔH/RT)_per_s": 16.9}}, "300 °C": {"log10_of_the_rate_per_s": {"ωB97M-V": -27.8, "PBE0-D3(BJ)": -27.3, "r²SCAN-D4": -27.6, "ωB97M(2)": -27.8, "CCSD(T)": -27.5}, "spread_across_methods_in_powers_of_ten": 0.5, "in_ωB97M-V": {"set_by": "the products' parting", "ΔH_kJ_per_mol": 489, "log10_of_the_prefactor_of_exp(−ΔH/RT)_per_s": 16.8}}, "400 °C": {"log10_of_the_rate_per_s": {"ωB97M-V": -21.2, "PBE0-D3(BJ)": -20.8, "r²SCAN-D4": -21.1, "ωB97M(2)": -21.2, "CCSD(T)": -20.9}, "spread_across_methods_in_powers_of_ten": 0.5, "in_ωB97M-V": {"set_by": "the products' parting", "ΔH_kJ_per_mol": 489, "log10_of_the_prefactor_of_exp(−ΔH/RT)_per_s": 16.8}}}, "species": [{"species": "HfCpCl3", "name": "trichloro(cyclopentadienyl)hafnium", "formula": "C5H5Cl3Hf", "spin": "singlet", "starts_relaxed": {"by the learned potential": 24, "by DFT, until clearly higher": 1}, "in_PBE0-D3(BJ)": {"bonds_to_the_centre": [{"ligand": "Cp", "count": 1, "binds": "by 5 of its 5 possible donor atoms", "distances_Å": {"Hf–C": [2.472, 2.473, 2.478, 2.479, 2.48]}, "sum_of_those_bonds'_orders": 1.27, "ligand's_intrinsic_charge_e": -0.21}, {"ligand": "Cl", "count": 3, "distances_Å": {"Hf–Cl": 2.337}, "bond_order": 1.01, "relaxed_force_constant_N_per_m": 229, "ligand's_intrinsic_charge_e": -0.34}], "angles_degrees": {"Cl–Hf–Cl": [105], "Cl–Hf–Cp": [113, 114]}, "centre's_charge_e": {"intrinsic": 1.23, "Bader": 2.35}, "dipole_moment_D": 4.04, "highest_filled_level_eV": -7.97, "orbital_gap_eV": 6.31, "zero_point_energy_kJ_per_mol": 232.0, "entropy_at_298_K_J_per_mol_K": 441, "strongest_harmonic_infrared_bands_[cm⁻¹,km/mol]": [[308, 8], [365, 182], [844, 165], [1045, 27], [1485, 8]], "atoms_Å": "Hf 0.000 0.000 0.000; C -1.442 1.930 -0.590; C -2.176 1.131 0.312; C -2.456 -0.101 -0.323; C -1.883 -0.068 -1.609; C -1.250 1.187 -1.773; H -1.058 2.918 -0.393; H -2.455 1.402 1.319; H -2.983 -0.932 0.118; H -1.892 -0.869 -2.331; H -0.696 1.505 -2.643; Cl 1.241 -1.193 -1.581; Cl 1.470 1.615 0.834; Cl -0.333 -1.484 1.775"}}, {"species": "HfCpCl2", "name": "dichloro(cyclopentadienyl)hafnium", "formula": "C5H5Cl2Hf", "spin": "doublet", "⟨S²⟩_in_ωB97M-V": 0.752, "starts_relaxed": {"by the learned potential": 24, "by DFT, until clearly higher": 1}, "in_PBE0-D3(BJ)": {"bonds_to_the_centre": [{"ligand": "Cp", "count": 1, "binds": "by 5 of its 5 possible donor atoms", "distances_Å": {"Hf–C": [2.428, 2.434, 2.435, 2.487, 2.487]}, "sum_of_those_bonds'_orders": 1.37, "ligand's_intrinsic_charge_e": -0.28}, {"ligand": "Cl", "count": 2, "distances_Å": {"Hf–Cl": 2.339}, "bond_order": 1.0, "relaxed_force_constant_N_per_m": 224, "ligand's_intrinsic_charge_e": -0.36}], "angles_degrees": {"Cl–Hf–Cl": [116], "Cl–Hf–Cp": [120, 124]}, "centre's_charge_e": {"intrinsic": 1.0, "Bader": 1.9}, "centre's_intrinsic_spin_population": 0.99, "dipole_moment_D": 3.32, "highest_filled_level_eV": -5.16, "orbital_gap_eV": 3.32, "zero_point_energy_kJ_per_mol": 226.7, "entropy_at_298_K_J_per_mol_K": 411, "strongest_harmonic_infrared_bands_[cm⁻¹,km/mol]": [[358, 41], [366, 76], [817, 67], [835, 48], [1036, 30]], "atoms_Å": "Hf 0.000 0.000 0.000; C 0.214 1.052 -2.184; C -0.563 1.960 -1.424; C -1.781 1.339 -1.105; C -1.777 0.038 -1.665; C -0.553 -0.125 -2.360; H 1.193 1.244 -2.595; H -0.250 2.941 -1.100; H -2.565 1.760 -0.494; H -2.581 -0.680 -1.610; H -0.238 -1.013 -2.887; Cl -0.062 1.167 2.026; Cl 1.066 -2.079 0.035"}}, {"species": "Cl", "name": "chlorine atom", "formula": "Cl", "smiles": "[Cl]", "spin": "doublet", "⟨S²⟩_in_ωB97M-V": 0.752}], "run_times": ["search over shapes, conformers and spins, with the learned potential OrbMol-v2, 2 runs (13 to 14 atoms): 38 to 41 s each on 4 vCPUs (AMD EPYC, Intel Xeon).", "PBE0-D3(BJ) relaxations and vibrations, in the DFT code, 2 runs (13 to 14 atoms): 297 to 308 s each on 8 vCPUs (AMD EPYC).", "single points in four functionals, with PBE0's charges and bond orders, in the DFT code, 2 runs (13 to 14 atoms): 184 to 287 s each on 8 vCPUs (AMD EPYC).", "PBE0-D3(BJ) relaxations and vibrations, in the DFT code (1 atoms): 5 s on 4 vCPUs (Intel Xeon).", "single points in four functionals, with PBE0's charges and bond orders, in the DFT code (1 atoms): 7 s on 4 vCPUs (Intel Xeon).", "PBE0 single points without and with spin–orbit coupling, in the DFT code, 2 runs (13 to 14 atoms): 27 to 63 s each on 8 vCPUs (AMD EPYC).", "CCSD(T) in a triple-zeta basis, and MP2 in a quadruple-zeta one, in the DFT code, 2 runs (13 to 14 atoms): 315 to 768 s each on 32 vCPUs (AMD EPYC).", "CCSD(T) in a triple-zeta basis, and MP2 in a quadruple-zeta one, in the DFT code, in which at least one calculation stopped for want of memory (13 atoms): 170 s on 16 vCPUs (AMD EPYC).", "PBE0 single points without and with spin–orbit coupling, in the DFT code (2 atoms): 3 s on 4 vCPUs (AMD EPYC).", "CCSD(T) in a triple-zeta basis, and MP2 in a quadruple-zeta one, in the DFT code (1 atoms): 4 s on 4 vCPUs (AMD EPYC).", "PBE0-D3(BJ) single points of the two unrelaxed fragments, in the DFT code (13 atoms): 36 s on 4 vCPUs (AMD EPYC)."]}